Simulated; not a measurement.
{"series": "Wet etching of ScF₂(H₂O)–OSc(OH)₂(H₂O), with 3 further water molecules", "what_changes": "the etchant", "about": "These values are gathered from the members' own records, and the series may have further members that aren't given here. A pair of members is compared in the methods that have both. The methods disagree on it if two put it in opposite orders, each by more than any stated margin, and it's otherwise too close to tell if one is within that margin. Signs are counted likewise. A percentage is null where the mean size is within the margin. Agreement between methods doesn't show that they're right.", "quantities": [{"quantity": "the free-energy barrier at 25 °C, in kJ/mol, as the largest rise from the separate reactants, their complex or an intermediate", "methods_and_checks": ["Each cluster is a free molecule, whose name gives the bond that breaks after a dash, or as atoms 1 and 2 of its SMILES, and one step's rate isn't a film's etch rate. The functionals' values are def2-TZVPD single points by PySCF 2.15.1, in SMD water unless another continuum is named, on B3LYP-D4's structures, which a learned potential proposed, and with B3LYP-D4's vibrations. Any CCSD(T) is Psi4 1.11's DLPNO, with MP2's correction to the basis limit and ωB97M-V's solvation. The separate reactants are the cluster alone, and the etchant with its waters, each at 1 mol/L but for water, which is pure. Every method's barrier is along the path whose top is the lowest found by ωB97M-V, though it may start from a minimum beside that path, and every method's highest free energy is on that same path, which needn't be the lowest by the other methods. These calculations missed their check against measurements. ωB97M-V's barriers are 13 kJ/mol (17%) off on average for molecules in water, and order 49 of 53 clearly different pairs rightly, but its differences are about as far off as the measured ones are large. Against films' etch rates it's 27 kJ/mol (30%) off for Si, Ge and their compounds, and 44 (54%) too low for metals' oxides. It orders only 24 of 35 clear pairs of films rightly, and wrongly makes nitride faster than silica in dilute HF, and Ge slower than Si in H₂O₂.", "A metal starts with at most four neighbours here, fewer than it has in many solids, and so may react far more easily than its film. Its levels include its uptake of water, which is taken to be fast, so they aren't like for like with a nonmetal's. It can take up only the case's own few waters, which it shares with any second metal, so it may still have too few.", {"for": ["OH⁻", "H₃O⁺ (hydrolysis)"], "about": "Water's own path also runs in such a bath, so a barrier above water's doesn't mean that this etchant slows the step."}, {"for": ["HF with H₃O⁺"], "about": "The etchant's parts start together, and the cost of bringing them together from a dilute bath is left out."}], "members": [{"member": "water", "note": "Hydrolysis. The cluster's form has OH(Sc) and OH(Sc)(Sc) in place of the named form's O(Sc)(Sc) and OH₂(Sc), since none was found that is clearly lower by ωB97M-V.", "ωB97M-V": 50.6, "PBE0-D3(BJ)": 40.1, "r²SCAN-D4": 42.2, "LC-ωPBE-D3(BJ)": 45.8, "ωB97M-V in C-PCM": 51.0}, {"member": "OH⁻", "note": "Hydrolysis. The cluster's form has OH(Sc) and OH(Sc)(Sc) in place of the named form's O(Sc)(Sc) and OH₂(Sc), since none was found that is clearly lower by ωB97M-V.", "ωB97M-V": 38.6, "PBE0-D3(BJ)": 40.8, "r²SCAN-D4": 34.9, "LC-ωPBE-D3(BJ)": 37.7, "ωB97M-V in C-PCM": 44.0}, {"member": "H₃O⁺ (hydrolysis)", "note": "Hydrolysis. The cluster's form has OH(Sc) and OH(Sc)(Sc) in place of the named form's O(Sc)(Sc) and OH₂(Sc), since none was found that is clearly lower by ωB97M-V.", "ωB97M-V": 50.4, "PBE0-D3(BJ)": 41.8, "r²SCAN-D4": 42.3, "LC-ωPBE-D3(BJ)": 47.6, "ωB97M-V in C-PCM": 59.9}, {"member": "HF", "note": "Binding first. The cluster's form has OH(Sc) and OH(Sc)(Sc) in place of the named form's O(Sc)(Sc) and OH₂(Sc), since none was found that is clearly lower by ωB97M-V.", "ωB97M-V": 48.2, "PBE0-D3(BJ)": 35.8, "r²SCAN-D4": 37.8, "LC-ωPBE-D3(BJ)": 42.3, "ωB97M-V in C-PCM": 49.3}, {"member": "F⁻", "note": "Binding first. The cluster's form has OH(Sc) and OH(Sc)(Sc) in place of the named form's O(Sc)(Sc) and OH₂(Sc), since none was found that is clearly lower by ωB97M-V.", "ωB97M-V": 53.3, "PBE0-D3(BJ)": 43.5, "r²SCAN-D4": 44.2, "LC-ωPBE-D3(BJ)": 47.8, "ωB97M-V in C-PCM": 54.0}, {"member": "HF₂⁻", "note": "Binding first. The cluster's form has OH(Sc) and OH(Sc)(Sc) in place of the named form's O(Sc)(Sc) and OH₂(Sc), since none was found that is clearly lower by ωB97M-V.", "ωB97M-V": 38.7, "PBE0-D3(BJ)": 34.9, "r²SCAN-D4": 32.8, "LC-ωPBE-D3(BJ)": 35.4, "ωB97M-V in C-PCM": 46.1}, {"member": "HF with H₃O⁺", "note": "Binding first. Its zero leaves out the coming together of HF and H₃O⁺ from a dilute bath, whose free energy is +21 kJ/mol by ωB97M-V at 1 mol/L, from three waters round each. The cluster's form has OH(Sc) and OH(Sc)(Sc) in place of the named form's O(Sc)(Sc) and OH₂(Sc), since none was found that is clearly lower by ωB97M-V.", "ωB97M-V": 51.0, "PBE0-D3(BJ)": 38.8, "r²SCAN-D4": 43.7, "LC-ωPBE-D3(BJ)": 43.7, "ωB97M-V in C-PCM": 51.6}, {"member": "H₃PO₄", "note": "Binding first. The cluster's form has OH(Sc) and OH(Sc)(Sc) in place of the named form's O(Sc)(Sc) and OH₂(Sc), since none was found that is clearly lower by ωB97M-V.", "ωB97M-V": 46.3, "PBE0-D3(BJ)": 41.4, "r²SCAN-D4": 39.3, "LC-ωPBE-D3(BJ)": 42.8, "ωB97M-V in C-PCM": 49.1}, {"member": "H₂O₂, keeping its O–O bond", "note": "Binding first. The cluster's form has OH(Sc) and OH(Sc)(Sc) in place of the named form's O(Sc)(Sc) and OH₂(Sc), since none was found that is clearly lower by ωB97M-V.", "ωB97M-V": 49.6, "PBE0-D3(BJ)": 36.6, "r²SCAN-D4": 37.4, "LC-ωPBE-D3(BJ)": 43.4, "ωB97M-V in C-PCM": 55.3}], "agreement": {"margin": 4.0, "all methods": {"on_each_member's_sign": {"agree": 9, "disagree": 0}, "on_each_pair's_order": {"agree": 4, "disagree": 4, "too_close_to_tell": 28}}, "PBE0-D3(BJ) against ωB97M-V": {"on_each_member's_sign": {"agree": 9, "disagree": 0}, "on_each_pair's_order": {"agree": 5, "disagree": 2, "too_close_to_tell": 29}, "mean_difference": -8.11, "mean_absolute_difference_as_percent_of_the_mean_size": 18.1, "mean_absolute_difference_in_changes_between_members_as_percent_of_their_mean_size": 96.8}, "r²SCAN-D4 against ωB97M-V": {"on_each_member's_sign": {"agree": 9, "disagree": 0}, "on_each_pair's_order": {"agree": 15, "disagree": 0, "too_close_to_tell": 21}, "mean_difference": -8.01, "mean_absolute_difference_as_percent_of_the_mean_size": 16.9, "mean_absolute_difference_in_changes_between_members_as_percent_of_their_mean_size": 49.6}, "LC-ωPBE-D3(BJ) against ωB97M-V": {"on_each_member's_sign": {"agree": 9, "disagree": 0}, "on_each_pair's_order": {"agree": 17, "disagree": 0, "too_close_to_tell": 19}, "mean_difference": -4.47, "mean_absolute_difference_as_percent_of_the_mean_size": 9.4, "mean_absolute_difference_in_changes_between_members_as_percent_of_their_mean_size": 40.4}, "ωB97M-V in C-PCM against ωB97M-V": {"on_each_member's_sign": {"agree": 9, "disagree": 0}, "on_each_pair's_order": {"agree": 15, "disagree": 0, "too_close_to_tell": 21}, "mean_difference": 3.73, "mean_absolute_difference_as_percent_of_the_mean_size": 7.9, "mean_absolute_difference_in_changes_between_members_as_percent_of_their_mean_size": 66.8}}}, {"quantity": "the path's highest free energy above the separate reactants at 25 °C, in kJ/mol", "methods_and_checks": ["Each cluster is a free molecule, whose name gives the bond that breaks after a dash, or as atoms 1 and 2 of its SMILES, and one step's rate isn't a film's etch rate. The functionals' values are def2-TZVPD single points by PySCF 2.15.1, in SMD water unless another continuum is named, on B3LYP-D4's structures, which a learned potential proposed, and with B3LYP-D4's vibrations. Any CCSD(T) is Psi4 1.11's DLPNO, with MP2's correction to the basis limit and ωB97M-V's solvation. The separate reactants are the cluster alone, and the etchant with its waters, each at 1 mol/L but for water, which is pure. Every method's barrier is along the path whose top is the lowest found by ωB97M-V, though it may start from a minimum beside that path, and every method's highest free energy is on that same path, which needn't be the lowest by the other methods. These calculations missed their check against measurements. ωB97M-V's barriers are 13 kJ/mol (17%) off on average for molecules in water, and order 49 of 53 clearly different pairs rightly, but its differences are about as far off as the measured ones are large. Against films' etch rates it's 27 kJ/mol (30%) off for Si, Ge and their compounds, and 44 (54%) too low for metals' oxides. It orders only 24 of 35 clear pairs of films rightly, and wrongly makes nitride faster than silica in dilute HF, and Ge slower than Si in H₂O₂.", "A metal starts with at most four neighbours here, fewer than it has in many solids, and so may react far more easily than its film. Its levels include its uptake of water, which is taken to be fast, so they aren't like for like with a nonmetal's. It can take up only the case's own few waters, which it shares with any second metal, so it may still have too few.", {"for": ["OH⁻", "H₃O⁺ (hydrolysis)"], "about": "Water's own path also runs in such a bath, so a barrier above water's doesn't mean that this etchant slows the step."}, {"for": ["HF with H₃O⁺"], "about": "The etchant's parts start together, and the cost of bringing them together from a dilute bath is left out."}], "members": [{"member": "water", "ωB97M-V": -45.7, "PBE0-D3(BJ)": -28.1, "r²SCAN-D4": -48.9, "LC-ωPBE-D3(BJ)": -36.9, "ωB97M-V in C-PCM": -74.7}, {"member": "OH⁻", "ωB97M-V": -71.5, "PBE0-D3(BJ)": -46.0, "r²SCAN-D4": -71.5, "LC-ωPBE-D3(BJ)": -55.6, "ωB97M-V in C-PCM": -109.5}, {"member": "H₃O⁺ (hydrolysis)", "ωB97M-V": -85.9, "PBE0-D3(BJ)": -63.4, "r²SCAN-D4": -80.6, "LC-ωPBE-D3(BJ)": -73.3, "ωB97M-V in C-PCM": -114.0}, {"member": "HF", "ωB97M-V": -82.1, "PBE0-D3(BJ)": -55.2, "r²SCAN-D4": -78.2, "LC-ωPBE-D3(BJ)": -69.5, "ωB97M-V in C-PCM": -105.3}, {"member": "F⁻", "ωB97M-V": -41.6, "PBE0-D3(BJ)": -15.9, "r²SCAN-D4": -42.3, "LC-ωPBE-D3(BJ)": -22.8, "ωB97M-V in C-PCM": -81.7}, {"member": "HF₂⁻", "ωB97M-V": -56.9, "PBE0-D3(BJ)": -35.3, "r²SCAN-D4": -62.1, "LC-ωPBE-D3(BJ)": -43.2, "ωB97M-V in C-PCM": -91.2}, {"member": "HF with H₃O⁺", "ωB97M-V": -142.9, "PBE0-D3(BJ)": -113.2, "r²SCAN-D4": -129.0, "LC-ωPBE-D3(BJ)": -127.2, "ωB97M-V in C-PCM": -167.8}, {"member": "H₃PO₄", "ωB97M-V": -110.8, "PBE0-D3(BJ)": -94.7, "r²SCAN-D4": -110.7, "LC-ωPBE-D3(BJ)": -104.8, "ωB97M-V in C-PCM": -123.6}, {"member": "H₂O₂, keeping its O–O bond", "ωB97M-V": -48.0, "PBE0-D3(BJ)": -34.4, "r²SCAN-D4": -62.0, "LC-ωPBE-D3(BJ)": -37.4, "ωB97M-V in C-PCM": -71.0}], "agreement": {"margin": 4.0, "all methods": {"on_each_member's_sign": {"agree": 9, "disagree": 0}, "on_each_pair's_order": {"agree": 30, "disagree": 3, "too_close_to_tell": 3}}, "PBE0-D3(BJ) against ωB97M-V": {"on_each_member's_sign": {"agree": 9, "disagree": 0}, "on_each_pair's_order": {"agree": 33, "disagree": 0, "too_close_to_tell": 3}, "mean_difference": 22.1, "mean_absolute_difference_as_percent_of_the_mean_size": 29.1, "mean_absolute_difference_in_changes_between_members_as_percent_of_their_mean_size": 16.7}, "r²SCAN-D4 against ωB97M-V": {"on_each_member's_sign": {"agree": 9, "disagree": 0}, "on_each_pair's_order": {"agree": 33, "disagree": 0, "too_close_to_tell": 3}, "mean_difference": 0.0111, "mean_absolute_difference_as_percent_of_the_mean_size": 6.8, "mean_absolute_difference_in_changes_between_members_as_percent_of_their_mean_size": 22.5}, "LC-ωPBE-D3(BJ) against ωB97M-V": {"on_each_member's_sign": {"agree": 9, "disagree": 0}, "on_each_pair's_order": {"agree": 34, "disagree": 0, "too_close_to_tell": 2}, "mean_difference": 12.7, "mean_absolute_difference_as_percent_of_the_mean_size": 16.7, "mean_absolute_difference_in_changes_between_members_as_percent_of_their_mean_size": 11.9}, "ωB97M-V in C-PCM against ωB97M-V": {"on_each_member's_sign": {"agree": 9, "disagree": 0}, "on_each_pair's_order": {"agree": 31, "disagree": 3, "too_close_to_tell": 2}, "mean_difference": -28.2, "mean_absolute_difference_as_percent_of_the_mean_size": 37.0, "mean_absolute_difference_in_changes_between_members_as_percent_of_their_mean_size": 25.7}}}, {"quantity": "the free energy of the whole reaction with the neutral reagent, between separate molecules with no explicit water at 25 °C, in kJ/mol", "methods_and_checks": ["Each cluster is a free molecule, whose name gives the bond that breaks after a dash, or as atoms 1 and 2 of its SMILES, and one step's rate isn't a film's etch rate. The functionals' values are def2-TZVPD single points by PySCF 2.15.1, in SMD water unless another continuum is named, on B3LYP-D4's structures, which a learned potential proposed, and with B3LYP-D4's vibrations. Any CCSD(T) is Psi4 1.11's DLPNO, with MP2's correction to the basis limit and ωB97M-V's solvation. The separate reactants are the cluster alone, and the etchant with its waters, each at 1 mol/L but for water, which is pure.", "Against eight measured equilibria, ωB97M-V's net reactions are 28 kJ/mol (109%) too favourable for the four in which HF replaces a borate's OH, and 6 (47%) off on average for the rest.", {"for": ["HF"], "about": "Against the NBS tables (Wagman et al., J. Phys. Chem. Ref. Data 11, Suppl. 2, 1982), ωB97M-V in SMD hydrates a lone HF 14 kJ/mol (43%) too weakly, and a water 4 kJ/mol (16%) too strongly, which by itself makes the side with HF too high."}], "members": [{"member": "water", "note": "The form of [OH][Sc]([OH])(<-[OH2])[O][Sc](<-[OH2])([F])[F] that is used has OH(Sc) and OH(Sc)(Sc) in place of the named form's O(Sc)(Sc) and OH₂(Sc), since none was found that is clearly lower by ωB97M-V.", "ωB97M-V": 32.9, "PBE0-D3(BJ)": 39.1, "r²SCAN-D4": 36.0, "LC-ωPBE-D3(BJ)": 36.9, "CCSD(T)": 36.7, "ωB97M-V in C-PCM": 37.4}, {"member": "HF", "note": "The form of [OH][Sc]([OH])(<-[OH2])[O][Sc](<-[OH2])([F])[F] that is used has OH(Sc) and OH(Sc)(Sc) in place of the named form's O(Sc)(Sc) and OH₂(Sc), since none was found that is clearly lower by ωB97M-V.", "ωB97M-V": -29.7, "PBE0-D3(BJ)": -23.0, "r²SCAN-D4": -28.2, "LC-ωPBE-D3(BJ)": -29.2, "CCSD(T)": -24.9, "ωB97M-V in C-PCM": -18.6}, {"member": "H₃PO₄", "note": "The form of [OH][Sc]([OH])(<-[OH2])[O][Sc](<-[OH2])([F])[F] that is used has OH(Sc) and OH(Sc)(Sc) in place of the named form's O(Sc)(Sc) and OH₂(Sc), since none was found that is clearly lower by ωB97M-V.", "ωB97M-V": -10.9, "PBE0-D3(BJ)": -7.7, "r²SCAN-D4": -7.9, "LC-ωPBE-D3(BJ)": -10.5, "CCSD(T)": -10.8, "ωB97M-V in C-PCM": -3.6}, {"member": "H₂O₂, keeping its O–O bond", "note": "The form of [OH][Sc]([OH])(<-[OH2])[O][Sc](<-[OH2])([F])[F] that is used has OH(Sc) and OH(Sc)(Sc) in place of the named form's O(Sc)(Sc) and OH₂(Sc), since none was found that is clearly lower by ωB97M-V.", "ωB97M-V": 20.6, "PBE0-D3(BJ)": 27.6, "r²SCAN-D4": 16.2, "LC-ωPBE-D3(BJ)": 27.8, "CCSD(T)": 21.1, "ωB97M-V in C-PCM": 24.1}], "agreement": {"margin": 4.0, "all methods": {"on_each_member's_sign": {"agree": 3, "disagree": 0, "too_close_to_tell": 1}, "on_each_pair's_order": {"agree": 6, "disagree": 0}}, "PBE0-D3(BJ) against ωB97M-V": {"on_each_member's_sign": {"agree": 4, "disagree": 0}, "on_each_pair's_order": {"agree": 6, "disagree": 0}, "mean_difference": 5.78, "mean_absolute_difference_as_percent_of_the_mean_size": 24.5, "mean_absolute_difference_in_changes_between_members_as_percent_of_their_mean_size": 5.4}, "r²SCAN-D4 against ωB97M-V": {"on_each_member's_sign": {"agree": 4, "disagree": 0}, "on_each_pair's_order": {"agree": 6, "disagree": 0}, "mean_difference": 0.8, "mean_absolute_difference_as_percent_of_the_mean_size": 12.8, "mean_absolute_difference_in_changes_between_members_as_percent_of_their_mean_size": 10.9}, "LC-ωPBE-D3(BJ) against ωB97M-V": {"on_each_member's_sign": {"agree": 4, "disagree": 0}, "on_each_pair's_order": {"agree": 6, "disagree": 0}, "mean_difference": 3.02, "mean_absolute_difference_as_percent_of_the_mean_size": 12.9, "mean_absolute_difference_in_changes_between_members_as_percent_of_their_mean_size": 10.9}, "CCSD(T) against ωB97M-V": {"on_each_member's_sign": {"agree": 4, "disagree": 0}, "on_each_pair's_order": {"agree": 6, "disagree": 0}, "mean_difference": 2.3, "mean_absolute_difference_as_percent_of_the_mean_size": 9.8, "mean_absolute_difference_in_changes_between_members_as_percent_of_their_mean_size": 7.9}, "ωB97M-V in C-PCM against ωB97M-V": {"on_each_member's_sign": {"agree": 3, "disagree": 0, "too_close_to_tell": 1}, "on_each_pair's_order": {"agree": 6, "disagree": 0}, "mean_difference": 6.6, "mean_absolute_difference_as_percent_of_the_mean_size": 28.1, "mean_absolute_difference_in_changes_between_members_as_percent_of_their_mean_size": 11.7}}}]}